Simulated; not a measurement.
{"fragment": "CCCC", "formula": "C4", "face": "Ir(111)", "about": "Part of a survey of atoms and small clusters of C, B, Si and P, some with N or O, which a precursor or co-reactant might leave in the thermal atomic layer deposition of Ir on itself. The slab was cut from the crystal at rev-vdW-DF2's lattice (a = 3.859 Å), and is 11.1 Å thick, with its lowest 67% of atoms held. In rev-vdW-DF2's tests of this slab with Cl, CO and an adatom, a finer k-mesh than the energies' moved an energy of adsorption by up to 0.02 eV (1.0%), a wider cell (where the site was the same) by 0.05 eV (2.3%), and more held layers by 0.06 eV (2.9%), where the percentages are of those energies' mean size.", "method": "Plane-wave PAW DFT. rev-vdW-DF2 made the structures and vibrations, from starts that learned potentials proposed, and r²SCAN+rVV10, optB88-vdW and RPBE are single points on those structures. optB88-vdW is close kin to rev-vdW-DF2, so their agreement shows little, and RPBE has no dispersion, so it binds large fragments too weakly. A star marks what is adsorbed. Each fragment is alone in its cell on a clean face, where a film that grows is crowded and rough. Energies are electronic, with no zero-point energy unless they say so. The slab is Ir96, with its lowest 64 atoms held, in a cell of 1.03 nm² by 27.5 Å, with a dipole correction. Its k-mesh is 2×2 shifted for structures and 3×3 shifted for energies, which are extrapolated from a Gaussian smearing of 0.2 eV. Each energy had a search for lower electronic states. rev-vdW-DF2's also tested for a magnet, and the other methods have spin only where it found one. Free molecules and solids were relaxed in rev-vdW-DF2 too, in cells and meshes of their own, and each method has one cutoff for them and the slab. Atoms count as bonded within 1.22 times the sum of their covalent radii plus 0.1 Å, and hollows of different stacking aren't told apart. Wavenumbers are with the slab held still, so by the reduced mass the stretch of a bond to one of its atoms is too low, by up to about half where that atom is much the lighter.", "search": "The learned potential PET-MAD relaxed 112 starts, which were made by docking it at random sites. It then tried 64 changes to the lowest. Another learned potential relaxed 144 more starts. DFT relaxed 5 of the proposed structures.", "known_errors": ["Against 9 binding energies of H, O and small molecules on Ru, Rh and Ir, derived from measurements, the mean absolute error was 0.33 eV (29% of the mean size) in rev-vdW-DF2, 0.49 (43%) in r²SCAN+rVV10, 0.33 (29%) in optB88-vdW and 0.29 (25%) in RPBE. In rev-vdW-DF2, all of them were too strong. RPBE's error is mostly that of NH₃ and two alkanes, which it binds too weakly or not at all. In rev-vdW-DF2, 7 differences between them of over 0.2 eV (0.61 on average) were 25% off, and 100% had the right sign. So rev-vdW-DF2 missed our pass mark (0.2 eV and 25%, with differences under 50% off and 85% right in sign). Trends between faces are barely tested. No measured case had a halogen, a precursor or a large ligand, or was on Mo or a compound.", "No measured case had B, Si, P, a bare cluster or a C–C scission, and the error in an energy of formation grows with each atom.", "A random 75 early fragments were searched again, about three times as hard and from another seed. In rev-vdW-DF2 that found a state over 0.1 eV lower (3% of a mean formation energy) in 6 of them, by at most 0.8 eV. The larger ones among them had had about 50 to 65 starts on PET-MAD, where later ones have 112."], "first_starts_that_became_something_else_on_PET-MAD": {"star-C4*": 1}, "formation_energy_eV": {"reaction": "4 CH4(g) → CCCC* + 8 H2(g)", "rev-vdW-DF2": 7.34, "r²SCAN+rVV10": 7.85, "optB88-vdW": 7.46, "RPBE": 8.6, "range": "1.26 eV, 16% of their mean size (0.51 eV without RPBE)", "signs": "agree"}, "formation_energy_per_atom_eV": {"rev-vdW-DF2": 1.83, "r²SCAN+rVV10": 1.96, "optB88-vdW": 1.86, "RPBE": 2.15}, "in_rev-vdW-DF2": {"bonded": "C to 3 Ir (×2); C to 1 Ir (×2)", "bonds_to_the_slab_Å": {"C1–Ir(s)": [2.01, 2.02, 2.27], "C2–Ir(s)": [2.22], "C3–Ir(s)": [2.24], "C4–Ir(s)": [2.01, 2.01, 2.25]}, "own_bonds_Å": {"C1–C2": 1.38, "C2–C3": 1.29, "C3–C4": 1.39}, "bader_charge_e": -0.76, "bader_charges_e": {"C1": -0.24, "C2": -0.15, "C3": -0.12, "C4": -0.25}, "work_function_eV": {"clean": 5.75, "with_it": 5.43}, "d_band_centre_of_the_bonded_atoms_when_clean_eV": -2.13, "largest_move_of_a_slab_atom_Å": 0.14, "wavenumbers_cm-1": "234 241 294 378 428 469 471 496 498 958 1246 1732", "poses_and_their_eV_above_it_on_the_structures_mesh": [["C to 3 Ir (×2); C to 1 Ir (×2)", 0.0], ["C to 3 Ir (×2); C to 1 Ir (×2)", 0.03], ["C to 3 Ir (×2); C to 1 Ir (×2)", 0.05], ["C to 3 Ir (×2); C to 2 Ir (×2)", 0.12], ["C to 3 Ir (×2); C to 1 Ir (×2)", 0.19]], "structure_Å": "C1 0.00 0.00 1.43; C2 0.00 -1.17 2.16; C3 0.00 -2.46 2.18; C4 0.01 -3.60 1.39; Ir(s) 0.00 -1.80 0.04; Ir(s) -1.40 0.64 0.13; Ir(s) 1.40 0.63 0.12; Ir(s) -1.42 -4.20 0.10; Ir(s) 1.43 -4.20 0.10"}, "run_times": ["a search for a fragment's poses with the learned potential PET-MAD (100 atoms): 511 s on 16 vCPUs (Intel Xeon).", "relaxations with a learned potential, and not DFT (100 atoms): 15 s on one shared H100.", "rev-vdW-DF2 relaxation of a slab, 6 runs (96 to 100 atoms): 58 to 685 s each on 16 vCPUs (AMD EPYC, Intel Xeon).", "rev-vdW-DF2 single point on a slab, with a search for lower electronic states, 3 runs (96 to 100 atoms): 30 to 908 s each on 16 vCPUs (AMD EPYC).", "r²SCAN+rVV10 single point on a slab, with a search for lower electronic states, 2 runs (96 to 100 atoms): 206 to 258 s each on 16 vCPUs (AMD EPYC).", "optB88-vdW single point on a slab, with a search for lower electronic states, 2 runs (96 to 100 atoms): 52 to 84 s each on 16 vCPUs (AMD EPYC).", "RPBE single point on a slab, with a search for lower electronic states, 2 runs (96 to 100 atoms): 39 to 63 s each on 16 vCPUs (AMD EPYC).", "rev-vdW-DF2 force constants of an adsorbate by finite differences in the DFT code (100 atoms): 526 s on 16 vCPUs (AMD EPYC)."]}